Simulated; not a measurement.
{"formula": "Cs2Hg3S4", "space_group": "Ibam", "property": "relaxed structure and ground state", "method": {"name": "rev-vdW-DF2", "program": "VASP 6.6.1", "in_general": "The crystal is relaxed with density functional theory in VASP, a plane-wave PAW code, using rev-vdW-DF2, a nonlocal van der Waals functional, with spin. DFT starts from a learned potential's guess (PET-MAD or PET-OMat) where that lies near the starting structure, and from the starting structure too where the guess goes far. A few collinear magnetic orders are tried wherever a moment survives, and the relaxation keeps the starting symmetry unless such an order lowers it. All this is at 0 K, for perfectly ordered crystals, without zero-point energy, spin–orbit coupling or a Hubbard U. VASP gives the energies, forces and stresses, and our own optimiser moves the atoms and the cell, with the stress corrected for the finite cutoff."}, "values": {"volume_Å3_per_atom": 29.49, "density_g_per_cm3": 6.23, "formation_energy_eV_per_atom": -0.643, "band_gap_eV": 1.74, "least_direct_gap_eV": 1.76, "magnetic_order": "none"}, "structure": {"cell": {"a": 6.289, "b": 11.765, "c": 14.347}, "sites": [["Cs", "8j", 0.2414, 0.3796, 0], ["Hg", "4a", 0, 0, 0.25], ["Hg", "8g", 0, 0.3437, 0.25], ["S", "16k", 0.2221, 0.1321, 0.1399]], "relaxed_in": "rev-vdW-DF2", "starting_structure": "a measured one from the Crystallography Open Database", "before_relaxation": {"space_group": "Ibam", "cell": {"a": 6.278, "b": 11.601, "c": 14.431}, "sites": [["Cs", "8j", 0.2418, 0.3788, 0], ["Hg", "4a", 0, 0, 0.25], ["Hg", "8g", 0, 0.3402, 0.25], ["S", "16k", 0.2205, 0.1316, 0.143]]}}, "measured": ["Measured at 293 K: a = 6.278 Å, b = 11.601 Å and c = 14.431 Å (Islam et al., Chemistry of Materials, 2014; COD 4002165). The relaxed volume is 1.0% larger. In the measured cell, the relaxed fractional coordinates put every atom within 0.05 Å of its measured place."], "notes_on_the_results": {"notes": ["Relaxed Cs₂Hg₃S₄: space group Ibam, 18 atoms in the primitive cell, 29.49 Å³ per atom, 6.23 g/cm³", "Neighbours: Cs has 8 S at 3.54 to 3.84 Å [CsS₈ cube]. Hg1 has 4 S at 2.62 Å [HgS₄ tetrahedron, angles 106 to 116°]. Hg2 has 4 S (2 at 2.37 and 2 at 3.26 Å, the nearest two 166° apart) [HgS₄, with angles of 81, 95, 96 and 166°]. S has 3 Hg (1 at 2.37, 1 at 2.62 and 1 at 3.26 Å, the nearest two 94° apart) and 4 Cs at 3.54 to 3.84 Å. The shortest Hg–Hg distance is 3.64 Å and Cs–Hg 3.92 Å.", "Formation energy: −0.643 eV per atom, from bcc Cs (space group Im-3m), β-Hg (space group I4/mmm; rev-vdW-DF2 puts this form 18 meV per atom lower than α-Hg) and orthorhombic S₈ (space group Fddd).", "Magnetism: no moments survive from a start with parallel spins.", "Band gap (rev-vdW-DF2): 1.74 eV, indirect, from a point near k = (0, 0.29, 0) to Γ. At their nearest, the two edges' k-points lie 0.15 Å⁻¹ apart. The least direct gap is 1.76 eV, at Γ. Here k is in the reciprocal axes of the conventional cell."]}, "run_times": {"this_calculation": ["VASP, rev-vdW-DF2 single point, 2 runs (18 atoms): 2.1 min (45 k-points) and 2.4 min (12 k-points, spin-polarised, light settings) on 32 vCPUs (AMD EPYC).", "The learned potential PET-OMat, finite-difference Hessian to precondition DFT's relaxation (18 atoms): 9 s on 4 vCPUs (AMD EPYC).", "VASP, rev-vdW-DF2 relaxation (18 atoms, 12 k-points, 3 steps): 3.3 min on 32 vCPUs (AMD EPYC).", "VASP, rev-vdW-DF2 single point with band energies (18 atoms, 24 k-points, bands at 77 k-points): 6.1 min on 32 vCPUs (AMD EPYC).", "Together these used 7.5 vCPU-hours."]}}